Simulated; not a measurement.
{"formula": "Ac2HgOsO8", "space_group": "C2/m", "property": "orbital make-up of the electronic states", "method": {"name": "r²SCAN, with Löwdin's projections of the states", "program": "our DFT code", "known_error": "In our tests on 61 crystals, our DFT code and VASP agreed within 0.05 eV on a centre and 1 point on a share nine times in ten, but another choice of orbitals often changes a share by 10 to 60% of itself, and typically moves a centre by 0.1 eV, or by 0.3 for an early metal's d and 0.7 for a metal's p."}, "notes": ["Our DFT code projects the states on free atoms' orbitals, made orthogonal by Löwdin's method, and our own script averages over energy, so counts and shares are approximate.", "A shell's centre is the mean energy of the middle 80% of its filled states, over all its element's atoms, and its marks are the means around their 10% and 90% points. Its count includes its share of the bonds, so a formally empty shell has one too.", "What a shell has below the lowest energy that is counted, as in the 2s bands of N, O and F, is left out, so its count can be short.", "Energies are from the valence-band top, and states are counted down to −12 eV, or −17 for Hg 5d. A shell may have gaps between its marks, so its centre is a mean and needn't be a level. Weight in a distant band can pull a mark far out, and the centre too.", "The shares of the highest filled and the lowest empty state are means over any states that are degenerate with them. Those within 0.3 eV can differ, since a flatter band nearby can outweigh that state.", "The rest of the states lies in shells that aren't named, such as most elements' outer s, or in no orbital, as between the atoms. Most metals' empty p shells aren't projected on, so their neighbours' counts and shares take in part of that weight.", "The d shell of Ac is wide enough to take in part of the neighbours' states, so its weight in the filled states can be too high.", "The f shell of Ac is empty in the free atom, so its count is mixed in from other states, and its weight in the filled states depends much on the projection.", "These states are calculated without spin–orbit coupling, which would split Hg 5d and Os 5d.", "The remaining notes are on the crystal's structure and ground state.", "The gap in r²SCAN is typically 20 to 30% too narrow, by our tests."], "structure": {"cell": {"a": 6.649, "b": 7.22, "c": 8.046, "beta": 95.13}, "sites": [["Hg", "2a", 0, 0, 0], ["Ac", "4i", 0.4452, 0, 0.7474], ["Os", "2c", 0, 0, 0.5], ["O", "4i", 0.2644, 0, 0.4513], ["O", "4i", 0.297, 0, 0.0192], ["O", "8j", 0.0656, 0.1769, 0.6635]], "relaxed_in": "r²SCAN", "starting_structure": "a calculated one from the Alexandria database"}, "values": {"filled_shells": {"Hg 5d": {"electrons_per_atom": 9.6, "centre_eV": -5.5, "lower_mark_eV": -6.2, "upper_mark_eV": -3.7}, "Ac 6d": {"electrons_per_atom": 1.0, "centre_eV": -2.67, "lower_mark_eV": -6.0, "upper_mark_eV": -0.8}, "Ac 5f": {"electrons_per_atom": 0.4, "centre_eV": -2.11, "lower_mark_eV": -5.6, "upper_mark_eV": -0.5}, "Os 5d": {"electrons_per_atom": 4.6, "centre_eV": -5.71, "lower_mark_eV": -6.1, "upper_mark_eV": -4.5}, "O 2p": {"electrons_per_atom": 4.7, "centre_eV": -2.12, "lower_mark_eV": -5.6, "upper_mark_eV": -0.4}}, "shares_within_0.3_eV_of_the_valence_band_top_percent": {"O 2p": 89, "Hg 5d": 5, "Ac 5f": 2, "Ac 6d": 2, "Os 5d": 1, "the rest": 3}, "shares_within_0.3_eV_of_the_conduction_band_bottom_percent": {"O 2p": 45, "Os 5d": 44, "Ac 6d": 6, "Ac 5f": 2, "the rest": 3}, "shares_of_the_highest_filled_state_percent": {"O 2p": 96, "Os 5d": 1, "Ac 5f": 1, "Hg 5d": 1, "Ac 6d": 1, "the rest": 1}, "shares_of_the_lowest_empty_state_percent": {"Os 5d": 47, "O 2p": 39, "Ac 6d": 10, "Ac 5f": 2, "the rest": 2}}, "ground_state": {"method": "r²SCAN", "program": "our DFT code", "energy_above_hull_meV_per_atom": 0, "magnetic_order": "none"}, "run_times": {"this_property": ["Our DFT code, r²SCAN single point with density of states (12 atoms, 75 k-points, 1,008-point k-mesh for the density of states): 36 s on 16 vCPUs (Intel Xeon)."]}}